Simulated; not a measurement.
{"formula": "Rb2FeF4", "space_group": "I4/mmm", "property": "magnetic ordering temperature, exchange couplings and magnons", "method": {"name": "r²SCAN+U (U = 2.5 eV on Fe) fit to collinear orders' energies, with a classical Monte Carlo", "program": "The DFT code and UppASD 6.0.2", "known_error": "On oxides and fluorides with a U it was mostly too low, and came within a quarter of the measured ordering temperature for 7 of 9 in our first test but only 1 of 11 in a second, where it gave 0.1 to 2 times the measured one, and it was far too high for a ferromagnetic iodide."}, "notes": ["The couplings are from the energies of collinear orders, with the relaxed crystal held. 14 runs were made, in cells of up to 28 atoms. The k-meshes have 18 to 36 points.", "The Curie–Weiss temperature is much rougher than an ordering temperature, and can have the wrong sign where couplings compete.", "A coupling's neighbours are the number of such pairs that an atom of its first site has, on average.", "With the same couplings, quantum spins S would have mean-field and Curie–Weiss temperatures (S + 1)/S times as large as these classical ones.", "With a U the couplings and magnons may still be too strong. Classical spins order too low, which can hide that in the temperature.", "The remaining notes are on the crystal's structure and ground state.", "In our tests on five chlorides and bromides, the gap in r²SCAN with a U was up to 1.5 eV too narrow. We have tested no fluoride, whose gap may be several eV too narrow.", "r²SCAN+U can choose the wrong magnetic order, or give one to a crystal that really has none."], "caution": "Some of these results are doubtful; see the notes after them.", "values": {"neel_temperature_K": 39, "mean_field_temperature_K": 96, "curie_weiss_temperature_K": -99, "model_keeps_the_order": true, "magnon_bandwidth_meV": 12, "fastest_magnon_speed_km_per_s": 5.6, "mean_spins_with_what_they_induce_μB": {"Fe": 4.0}, "chief_couplings": [{"pair": "Fe–Fe", "distance_Å": 4.24, "neighbours": 4, "spins": "opposed", "J_meV": -6.29}, {"pair": "Fe–Fe", "distance_Å": 6.0, "neighbours": 4, "spins": "parallel", "J_meV": -0.06}, {"pair": "Fe–Fe", "distance_Å": 7.4, "neighbours": 8, "spins": "half opposed", "J_meV": 0.0}, {"pair": "Fe–Fe", "distance_Å": 8.49, "neighbours": 4, "spins": "parallel", "J_meV": -0.01}]}, "measured": ["Measured: Néel temperature 56 K.", "Measured: Néel temperature 56.3 K (K2NiF4 type).", "Measured: Néel temperature 56.8 K."], "structure": {"cell": {"a": 4.243, "c": 13.52}, "sites": [["Rb", "4e", 0, 0, 0.3567], ["Fe", "2a", 0, 0, 0], ["F", "4c", 0, 0.5, 0], ["F", "4e", 0, 0, 0.1488]], "relaxed_in": "r²SCAN+U (U = 2.5 eV on Fe)", "starting_structure": "a calculated one from the Materials Project"}, "ground_state": {"method": "r²SCAN+U", "program": "dft", "energy_above_hull_meV_per_atom": 0, "magnetic_order": "antiferromagnetic"}, "notes_on_the_results": {"notes": ["They are fitted to E = −Σ J e·e over pairs of unit vectors, so a positive J favours parallel spins. There are 4 couplings, out to 8.5 Å, which take in those of longer bonds. The fit misses the energies by 0.00 meV per spin, where those energies span 25 meV per spin.", "All of one atom's couplings add up to: Fe +24.9 meV. In such a sum each counts as positive where it favours this order. In the model, parallel spins lie 25 meV per spin above this order, with the structure held.", "In the model this order is stable against every small turn, so no spiral, canting or other order lies lower.", "In one direction its order has next to no stiffness, since its layers or chains are hardly coupled or since couplings cancel, and a lone layer or chain of such spins never quite orders. So the Monte Carlo's figure is only an estimate: the temperature at which the order spreads across the finite sample that was simulated, or across one of its layers. Whether and where the real crystal orders would depend on its anisotropy and on quantum fluctuations, which are left out.", "The magnons are from linear spin-wave theory without anisotropy. The long waves' speed in the slowest direction couldn't be settled."]}, "run_times": {"this_property": ["r²SCAN+U single point, 10 runs (spin-polarised): from 14 s (14 atoms, 36 k-points) to 66 s (28 atoms, 24 k-points) on 4 vCPUs (Intel Xeon), summing to 5.0 min.", "r²SCAN+U single point, 4 runs (28 atoms, spin-polarised): from 11 s (18 k-points) to 31 s (24 k-points) on 16 vCPUs (Intel Xeon), summing to 67 s.", "UppASD, classical Heisenberg Monte Carlo temperature scan with the model's ground state and spin waves (2 spins and 20 couplings per cell, supercells of some thousands of spins): 60 s on 16 vCPUs (AMD EPYC).", "Together these used 54 vCPU-minutes."]}}